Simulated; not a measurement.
{"formula": "Ta2Co21B6", "space_group": "Fm-3m", "property": "plasma frequency and Fermi velocity", "method": {"name": "r²SCAN", "program": "The DFT code and BoltzTraP2 26.3.1", "known_error": "In our tests on 28 metals, its plasma frequencies missed the measured ones by 13% in the median and were mostly too high, most of all in the magnets Fe and FeSn, at 1.7 and 2.6 times the measured."}, "notes": ["BoltzTraP2 interpolated the bands from 455 irreducible k-points. The sums over the Fermi surface are at 300 K, without spin–orbit coupling. The plasma frequency is Drude's, unscreened. All electrons are taken to have one mean free path λ, which isn't calculated. Correlations that make electrons heavier are left out.", "These are the figures of the magnetic order that is given, and can change much with that order.", "The remaining notes are on the crystal's structure and ground state.", "r²SCAN puts the magnetic metals Cr, Fe and Co too low in energy beside many of their compounds, so one that has been made can seem unstable, most of all where that element is among its competing phases.", "r²SCAN can give a metal moments that are too large, or that the real one lacks, and can choose the wrong order."], "structure": {"cell": {"a": 10.45}, "sites": [["Ta", "8c", 0.25, 0.25, 0.25], ["Co", "4a", 0, 0, 0], ["Co", "32f", 0.3836, 0.3836, 0.3836], ["Co", "48h", 0, 0.1714, 0.1714], ["B", "24e", 0.2745, 0, 0]], "relaxed_in": "r²SCAN", "starting_structure": "a calculated one from the Materials Project"}, "values": {"plasma_frequency_eV": 2.9, "rms_fermi_velocity_1e5_m_per_s": 2.13, "resistivity_times_mean_free_path_1e-16_ohm_m2": 15.9, "spin_polarisation_of_current_percent": 52}, "ground_state": {"method": "r²SCAN", "program": "dft", "energy_above_hull_meV_per_atom": 10, "magnetic_order": "ferromagnetic"}, "notes_on_the_results": {"notes": ["The mean plasma frequency is 2.54 eV for the majority spin and 1.42 eV for the minority spin, which add in squares. In these sums the two spins have 0.21 and 0.49 states per eV and atom, with root-mean-square velocities of 3.40 and 1.24 × 10⁵ m/s. With one relaxation time, the current's spin polarisation is 52%, in favour of the majority spin."]}, "run_times": {"this_property": ["r²SCAN single point with band energies, 16 runs (29 atoms, 7×7×7 k-mesh, spin-polarised): from 29 s (bands at 35 k-points) to 1.8 min (bands at 160 k-points) on 16 vCPUs (AMD EPYC), summing to 18 min.", "BoltzTraP2, band interpolation and Boltzmann transport, 5 runs (29 atoms): from 7 s (29 bands, 73 irreducible k-points) to 15 s (29 bands, 455 irreducible k-points) on 4 vCPUs (AMD EPYC), summing to 51 s.", "Together these used 4.8 vCPU-hours."]}}